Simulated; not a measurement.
{"step": "Ir(MeCp)(cod)* + O* → Ir(cyclo[CH2CH2CHCHCH2CHCHCH])(MeCp)* + OH*", "abbreviations": {"MeCp": "methylcyclopentadienyl, C6H7", "cod": "1,5-cyclooctadiene, C8H12"}, "face": "Ir(100)", "about": "Part of a network of reactions for the thermal atomic layer deposition of Ir on itself. The slab was cut from the crystal at rev-vdW-DF2's lattice (a = 3.859 Å), and is 7.7 Å thick, with its lowest 60% of atoms held. In rev-vdW-DF2 its surface energy is 22% above that of the lowest face that was tried, (111). In rev-vdW-DF2's tests of this slab with Cl, CO and an adatom, a finer k-mesh than the energies' moved an energy of adsorption by up to 0.009 eV (0.5%), a wider cell (where the site was the same) by 0.02 eV (0.9%), and more held layers by 0.06 eV (3.3%), where the percentages are of those energies' mean size. This face is as it was cut. A real clean Ir(100) takes on a denser, nearly hexagonal top layer, which many adsorbates undo, and which wasn't calculated.", "method": "Plane-wave PAW DFT in our DFT code. rev-vdW-DF2 made the structures and vibrations, from starts that learned potentials proposed, and r²SCAN+rVV10, optB88-vdW and RPBE are single points on those structures. optB88-vdW is close kin to rev-vdW-DF2, so their agreement shows little, and RPBE has no dispersion, so it binds large fragments too weakly. A star marks what is adsorbed. Each fragment is alone in its cell on a clean face, where a film that grows is crowded and rough. Energies are electronic, with no zero-point energy unless they say so. The slab is Ir125, with its lowest 75 atoms held, in a cell of 1.86 nm² by 30 Å, with a dipole correction. Its k-mesh is 2×2 shifted for structures and 3×3 shifted for energies, which are extrapolated from a Gaussian smearing of 0.2 eV. Each energy had a search for lower electronic states. rev-vdW-DF2's also tested for a magnet, and the other methods have spin only where it found one. Wavenumbers are with the slab held still, so by the reduced mass the stretch of a bond to one of its atoms is too low, by up to about half where that atom is much the lighter. Reactants and products are each at their lowest found, and apart, from runs that aren't among those timed here. For a metal complex that any cycle doses, a whole silane, H2, O2, O3 and N2O, that is only among the forms in which it lands from the gas. Atoms count as bonded within 1.22 times the sum of their covalent radii plus 0.1 Å, and hollows of different stacking aren't told apart.", "search": "The learned potential PET-MAD began 18 scans and 40 guesses with the bonds half made, and refined the lowest, which it also tried at 24 other places. Another learned potential climbed from 32 copies of the lowest tops. DFT tried 2 of the lowest paths, and a lower one may exist. Moves between sites and conformers are taken to be faster than the step. One calculator jumped between all these structures, which is the likely cause of any warning on its trajectory's energy.", "known_errors": ["Against 15 barriers of small molecules on Ru, Rh, Ir and NiAl, derived from measurements (three are those of functionals that match molecular beams, one of them RPBE), the mean absolute error was 0.41 eV (46% of the mean size) in rev-vdW-DF2, 0.50 (55%) in r²SCAN+rVV10, 0.35 (39%) in optB88-vdW and 0.16 (18%) in RPBE. On average rev-vdW-DF2 put the 7 from the gas 0.56 eV (77%) too low, the 5 splittings on the surface 0.29 eV (31%) too low and the 3 recombinations 0.28 eV (22%) too high. In rev-vdW-DF2, 29 differences between them of over 0.2 eV (0.87 on average) were 58% off, and 86% had the right sign. So rev-vdW-DF2 missed our pass mark (0.2 eV and 25%, with differences under 50% off and 85% right in sign). RPBE met it. Trends between faces are barely tested. No measured case had a halogen, a precursor or a large ligand, or was on Mo or a silicide.", "In all 26 whole reactions that were checked against tabulated enthalpies (of metal halides, carbonyls and RuO₄), all four methods put the way from the gaseous precursor to the film too far uphill, by a mean 1.6 to 1.9 eV a molecule (47% to 57% of the mean size). Their spread doesn't show this error, and how it's shared among the steps is unknown.", "A random 162 steps were searched again on PET-MAD alone, about three times as hard and from another seed. In rev-vdW-DF2 its top was over 0.1 eV lower (about 14% of a typical barrier) in 24, and that much higher in 11. Only 10 of the lower ones were converged saddles that lead to the products, and those were at most 0.5 eV lower.", "As a test of the program alone, VASP made r²SCAN+rVV10 single points on the same structures for 1099 steps of smaller fragments without spin. Its barriers differed from our DFT code's by a mean 0.004 eV (0.6% of their mean size), and by at most 0.03."], "outcome": "The top is a saddle that was converged on DFT's forces, with a negative curvature along its mode. DFT relaxations from its two sides gave the structures before and after it. Those could stop at 0.05 eV/Å, so either may be a shelf and no true minimum.", "top_above_the_reactants_eV": {"rev-vdW-DF2": 1.03, "r²SCAN+rVV10": 1.04, "optB88-vdW": 1.06, "RPBE": 1.24, "range": "0.21 eV, 19% of their mean size (0.03 eV without RPBE)"}, "reaction_energy_eV": {"rev-vdW-DF2": -3.41, "r²SCAN+rVV10": -3.95, "optB88-vdW": -3.18, "RPBE": -1.67, "range": "2.28 eV, 75% of their mean size (0.77 eV without RPBE)", "signs": "agree"}, "rates": {"about": "By transition-state theory, at kT/h over the highest in free energy of the top and the two sides, with no tunnelling, diffusion or count of equivalent paths. Where two fragments meet, a constant is per site, and is to be multiplied by both coverages. The adsorbate's atoms vibrate harmonically on a rigid slab, with imaginary modes and those under 50 cm⁻¹ raised to that, which understates the entropy of what is loosely bound.", "°C": [200, 300, 400], "forward": {"rev-vdW-DF2_zero_point_change_to_the_top_eV": -0.17, "rev-vdW-DF2_prefactor_over_the_top_at_300_°C_per_s": "4.2e+12", "log10_rate_constant_per_s": {"rev-vdW-DF2": [3.4, 5.0, 6.2], "r²SCAN+rVV10": [3.3, 5.0, 6.1], "optB88-vdW": [3.1, 4.8, 6.0], "RPBE": [1.2, 3.3, 4.7], "range": [2.2, 1.7, 1.5], "range_without_RPBE": [0.3, 0.2, 0.2]}}, "backward": {"rev-vdW-DF2_zero_point_change_to_the_top_eV": -0.08, "rev-vdW-DF2_prefactor_over_the_top_at_300_°C_per_s": "3.5e+14", "log10_rate_constant_per_s": {"rev-vdW-DF2": [-32.0, -23.8, -18.1], "r²SCAN+rVV10": [-37.8, -28.7, -22.2], "optB88-vdW": [-29.9, -22.1, -16.7], "RPBE": [-15.7, -10.3, -6.6], "range": [22.1, 18.4, 15.6], "range_without_RPBE": [7.9, 6.6, 5.5]}}}, "in_rev-vdW-DF2": {"apart": {"Ir(MeCp)(cod)*": "C to 1 Ir (×3)", "O*": "O to 2 Ir", "Ir(cyclo[CH2CH2CHCHCH2CHCHCH])(MeCp)*": "Ir to 4 Ir; C to 1 Ir (×8)", "OH*": "O to 2 Ir"}, "along_the_path": {"before": {"eV_against_the_top_on_the_structures_mesh": -0.81, "parting_C29–H31_Å": 1.14, "forming_H31–O35_Å": 2.79, "bonded": "C to 1 Ir; O to 2 Ir"}, "top": {"eV_against_the_top_on_the_structures_mesh": 0.0, "parting_C29–H31_Å": 1.34, "forming_H31–O35_Å": 1.33, "bonded": "C to 1 Ir (×2); H to 1 Ir; O to 2 Ir"}, "after": {"eV_against_the_top_on_the_structures_mesh": -1.27, "parting_C29–H31_Å": 2.73, "forming_H31–O35_Å": 0.99, "bonded": "C to 1 Ir (×2); H to 1 Ir; O to 2 Ir"}}, "at_the_top": {"bonds_to_the_slab_Å": {"C27–Ir(s)": [2.31], "H28–Ir(s)": [1.97], "C29–Ir(s)": [2.34], "O35–Ir(s)": [2.0, 2.01]}, "own_bonds_Å": {"Ir1–C6": 2.29, "C2–C6": 1.5, "Ir1–C7": 2.18, "C6–C7": 1.45, "Ir1–C9": 2.21, "C7–C9": 1.45, "Ir1–C11": 2.26, "C9–C11": 1.43, "Ir1–C13": 2.31, "C6–C13": 1.42, "C11–C13": 1.44, "Ir1–C15": 2.14, "Ir1–C17": 2.13, "C15–C17": 1.44, "C17–C19": 1.53, "C19–C22": 1.53, "Ir1–C25": 2.12, "C22–C25": 1.51, "Ir1–C27": 2.15, "C25–C27": 1.46, "C27–H28": 1.17, "C27–C29": 1.51, "C29–H31": 1.34, "C15–C32": 1.52, "C29–C32": 1.55}, "bader_charge_e": -0.34, "bader_charges_e": {"Ir1": 0.58, "C2": 0.05, "C6": -0.06, "C7": -0.12, "C9": -0.09, "C11": -0.1, "C13": -0.09, "C15": -0.08, "C17": -0.09, "C19": 0.05, "C22": 0.05, "C25": -0.08, "C27": -0.25, "C29": -0.26, "C32": 0.06, "O35": -0.87}, "work_function_eV": {"clean": 5.81, "with_it": 4.53}, "d_band_centre_of_the_bonded_atoms_when_clean_eV": -2.03, "largest_move_of_a_slab_atom_Å": 0.13, "wavenumbers_cm-1": "1453i 26 31 39 54 57 90 108 126 152 160 177 192 208 253 283 297 304 322 352 356 382 399 409 436 469 488 508 562 567 582 590 613 673 694 776 790 797 809 817 831 840 846 865 871 893 907 910 939 950 964 970 980 991 1002 1018 1026 1040 1050 1066 1083 1114 1146 1167 1187 1205 1207 1216 1234 1252 1271 1281 1308 1316 1318 1330 1347 1355 1366 1372 1400 1419 1431 1433 1441 1454 1464 2240 2677 2873 2910 2940 2941 2958 2978 2983 2990 2996 3008 3022 3026 3045 3121 3125 3153", "structure_Å": "Ir1 0.00 0.00 4.19; C2 -0.18 -3.35 4.68; H3 0.13 -3.59 3.65; H4 -0.84 -4.16 5.03; H5 0.72 -3.35 5.31; C6 -0.89 -2.04 4.73; C7 -0.91 -1.10 5.83; H8 -0.41 -1.24 6.79; C9 -1.79 0.00 5.50; H10 -2.06 0.83 6.14; C11 -2.25 -0.23 4.16; H12 -2.90 0.41 3.58; C13 -1.70 -1.48 3.71; H14 -1.85 -1.91 2.72; C15 2.06 -0.25 4.69; H16 2.18 -1.09 5.39; C17 1.58 1.00 5.22; H18 1.35 1.02 6.29; C19 2.02 2.34 4.62; H20 2.99 2.22 4.12; H21 2.19 3.06 5.43; C22 0.97 2.87 3.64; H23 0.23 3.49 4.18; H24 1.42 3.53 2.87; C25 0.20 1.73 2.99; H26 -0.76 2.03 2.56; C27 0.88 0.63 2.32; H28 0.18 -0.20 1.88; C29 2.36 0.35 2.26; H30 2.88 1.33 2.06; H31 2.23 -0.82 1.63; C32 3.01 -0.30 3.51; H33 3.27 -1.35 3.30; H34 3.96 0.22 3.74; O35 1.84 -2.08 1.45; Ir(s) 0.39 0.54 0.07; Ir(s) 3.20 0.48 0.08; Ir(s) 3.29 -2.30 0.06; Ir(s) 0.38 -2.26 0.09"}}, "notes": ["Ir(MeCp)(cod)* is taken as it lands from the gas, with no full bond from its Ir to the slab. A form with one may be much lower, and may be the one in which it lands on another face.", "Whatever has over nine atoms other than H is in a wider cell than the rest. Each energy is taken against its own cell's clean slab."], "doubts": ["Some of these results are doubtful; see the notes after them."], "notes_on_the_results": {"doubts": ["Ir(cyclo[CH2CH2CHCHCH2CHCHCH])(MeCp)* has a ring that lies on the slab, and holds its Ir by only one carbon, so it's well on the way to splitting."]}, "run_times": ["a search for a fragment's poses with the learned potential PET-MAD (159 atoms): 2,670 s on 16 vCPUs (Intel Xeon).", "a search for a step's saddles with the learned potential PET-MAD (160 atoms): 3,661 s on 16 vCPUs (Intel Xeon).", "rev-vdW-DF2 search for a saddle and its ends in our DFT code, with the learned potential PET-MAD choosing the steps (160 atoms): 4,838 s on 16 vCPUs (Intel Xeon).", "rev-vdW-DF2 relaxation of a slab in our DFT code (125 atoms): 186 s on 16 vCPUs (Intel Xeon).", "a run of our DFT code that needed more memory, 2 runs (125 to 160 atoms): 231 to 554 s each on 16 vCPUs (AMD EPYC, Intel Xeon).", "rev-vdW-DF2 single point on a slab in our DFT code, with a search for lower electronic states, 2 runs (125 to 160 atoms): 456 to 959 s each on 32 vCPUs (AMD EPYC).", "r²SCAN+rVV10 single point on a slab in our DFT code, with a search for lower electronic states, 2 runs (125 to 160 atoms): 987 to 1,051 s each on 16 vCPUs (Intel Xeon).", "optB88-vdW single point on a slab in our DFT code, with a search for lower electronic states, 2 runs (125 to 160 atoms): 213 to 728 s each on 16 vCPUs (AMD EPYC, Intel Xeon).", "RPBE single point on a slab in our DFT code, with a search for lower electronic states, 2 runs (125 to 160 atoms): 152 to 230 s each on 16 vCPUs (AMD EPYC).", "rev-vdW-DF2 single point on a slab in our DFT code, with a search for lower electronic states (125 atoms): 294 s on 16 vCPUs (Intel Xeon).", "searches for saddles and their ends with a learned potential, and not DFT (160 atoms): 28 s on one shared H100.", "rev-vdW-DF2 force constants of an adsorbate by finite differences in our DFT code, 6 runs (160 atoms): 2,157 to 9,069 s each on 16 vCPUs (AMD EPYC, Intel Xeon)."]}